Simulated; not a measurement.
{"formula": "W2C", "space_group": "Pbcn", "property": "dilute substitutional solute", "of": {"solute": "Sr", "on_the_site_of": "W"}, "method": {"name": "r²SCAN supercell, relaxed in a fixed cell and corrected for its strain", "program": "dft", "known_error": "In pure non-magnetic metals, plain r²SCAN missed 22 measured heats of solution by 0.13 eV on average and up to 0.5, 32 changes of volume by 0.6 Å³ and up to 3.8, with transition metals' the worst, and 18 bindings with a vacancy by 0.07 eV and up to 0.2, and all three heats at saturation were 0.3 to 0.7 eV too high; no compound was checked."}, "notes": ["One atom of Sr took the place of one of W in a supercell of 48 atoms that repeats every 9.3 Å, and the atoms were relaxed in the fixed cell.", "No site between the atoms was calculated. Each relaxation kept its starting symmetry, so a lower form with less would have been missed. Zero-point motion and the entropy of vibrations are left out.", "The values leave out spin–orbit coupling."], "caution": "Some of these results are doubtful; see the notes after them.", "values": {"replaces": "W", "heat_of_solution_from_its_element_eV": 3.69, "chemical_potential_of_the_replaced_atom_for_that_heat_from_its_element_eV": 0.0, "heat_of_solution_at_saturation_eV": 3.69, "change_of_volume_Å3_per_solute_atom": 10.9}, "structure": {"cell": {"a": 4.716, "b": 6.079, "c": 5.207}, "sites": [["W", "8d", 0.244, 0.1232, 0.0811], ["C", "4c", 0, 0.3788, 0.25]], "relaxed_in": "r²SCAN", "starting_structure": "a calculated one from the Materials Project"}, "ground_state": {"method": "r²SCAN", "program": "dft", "energy_above_hull_meV_per_atom": 110, "magnetic_order": "none"}, "notes_on_the_results": {"notes": ["Its heat of solution on W is 3.69 eV, counted from fcc Sr (space group Fm-3m, ferromagnetic in r²SCAN, unlike the real metal; the moments lower it by about 8 meV per atom). That is for the growth of the host that favours the solute most, with a chemical potential, counted from the element at 0 K, of 0.00 eV for W, in equilibrium with solid WC from the Materials Project. None of the compounds of Sr that were calculated would form first in that growth, so the heat at saturation is the same. The higher that is, the less dissolves there. The other elements' sites weren't calculated, and may be cheaper. The host lies 110 meV per atom above its competing phases, which set the chemical potentials. Its own atoms' are on average that much higher, and one element's may be several times that, which would shift the heats.", "Relaxing moves the nearest atoms: 3 C by 0.18 Å outwards on average. By the cell's stress and the host's bulk modulus, each atom of Sr would swell the crystal by 10.9 Å³, or 88% of a mean atom's volume. For the fixed cell's strain, 0.14 eV has been taken off its energy there. For so large a misfit, larger cells changed the heats by up to 0.2 eV in our tests. No moment was put on the solute."]}, "run_times": {"this_property": ["Choice of a supercell: 2 s on 16 vCPUs (AMD EPYC).", "r²SCAN single point, 5 runs: from 10 s (12 atoms, 1,024 k-points) to 3.2 min (48 atoms, 256 k-points) on 16 vCPUs (AMD EPYC), summing to 5.0 min.", "r²SCAN relaxation in a fixed cell, 2 runs (48 atoms, 3×3×3 k-mesh): 46 s (5 steps) and 61 s (6 steps) on 16 vCPUs (AMD EPYC).", "Together these used 1.8 vCPU-hours.", "Its runs, timed or not, include those on the perfect crystal, but not any shared ones behind its elements' energies and its competing phases."]}}